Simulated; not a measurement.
{"formula": "ScZrNiIr", "space_group": "F-43m", "property": "relaxed structure and formation energy", "method": {"name": "r²SCAN", "program": "dft", "known_error": "On magnetic metals in our tests, it missed measured formation enthalpies by 0.08 eV per atom and volumes by 2% on average. Its competing phases and elements may have used any of our builds. Put on one zero, their energies agreed within 0.13 meV per atom in nine of ten, but about one magnetic run in fifty ended in another state."}, "notes": ["A learned potential took the relaxation's first steps, and DFT finished it. No distortion of lower symmetry was looked for, except any that an order of spins or orbitals brings, so the crystal may be unstable against one.", "The values with spin–orbit coupling rest on a further run, with no atom moved and the spins started along c. All the others leave it out.", "The hull is built from a list of measured and predicted phases of these elements, in the same method. Most of those were relaxed by a learned potential and then loosely by DFT, which in a few left the potential's cell as it was.", "In our tests the cohesive energies of 22 transition metals missed by 0.4 eV per atom on average, and a compound carries its elements' errors in proportion.", "The states at the Fermi level are averaged over about 0.1 eV.", "Our list of phases has no other structure of this formula, so none was compared."], "caution": "Some of these results are doubtful; see the notes after them.", "values": {"formation_energy_eV_per_atom": -0.748, "energy_above_hull_meV_per_atom": 41, "cohesive_energy_eV_per_atom": 6.12, "band_gap_eV": 0.0, "states_at_fermi_level_per_eV_per_atom": 0.7, "unenhanced_sommerfeld_coefficient_mJ_per_K2_per_mol_of_atoms": 1.66, "density_g_per_cm3": 9.61, "volume_Å3_per_atom": 16.73, "magnetic_order": "antiferromagnetic", "kind_of_order_is_decided_in_this_method": true, "net_moment_μB_per_formula_unit": 0.0, "formation_energy_with_spin_orbit_eV_per_atom": -0.744, "band_gap_with_spin_orbit_eV": 0.0, "states_at_fermi_level_with_spin_orbit_per_eV_per_atom": 0.69, "dimensions_of_bonding": 3, "is_polar": false, "nearest_neighbours_Å": {"Sc–Ir": 2.79, "Sc–Ni": 2.79, "Zr–Ni": 2.79}, "neighbours": {"Sc": "4 Ir at 2.79 Å, 4 Ni at 2.79 Å and 6 Zr at 3.22 Å", "Zr": "4 Ni at 2.79 Å, 4 Ir at 2.79 Å and 6 Sc at 3.22 Å", "Ni": "4 Sc at 2.79 Å, 4 Zr at 2.79 Å and 6 Ir at 3.22 Å", "Ir": "4 Sc at 2.79 Å, 4 Zr at 2.79 Å and 6 Ni at 3.22 Å"}, "lowest_mixture_of_other_formulas": [{"formula": "ScIr", "space_group": "Pm-3m", "share_of_atoms": 0.5, "formation_energy_eV_per_atom": -1.122, "structure_is_from": "the Materials Project"}, {"formula": "ZrNi", "space_group": "Cmcm", "share_of_atoms": 0.5, "formation_energy_eV_per_atom": -0.456, "structure_is_from": "the Materials Project"}], "energy_above_that_mixture_meV_per_atom": 41}, "structure": {"cell": {"a": 6.444}, "sites": [["Sc", "4a", 0, 0, 0], ["Zr", "4b", 0.5, 0.5, 0.5], ["Ni", "4c", 0.25, 0.25, 0.25], ["Ir", "4d", 0.75, 0.75, 0.75]], "relaxed_in": "r²SCAN", "before_relaxation": {"source": "a calculated one from the Alexandria database", "space_group": "F-43m", "cell": {"a": 6.49}, "sites": [["Sc", "4a", 0, 0, 0], ["Zr", "4b", 0.5, 0.5, 0.5], ["Ni", "4c", 0.25, 0.25, 0.25], ["Ir", "4d", 0.75, 0.75, 0.75]]}}, "notes_on_the_results": {"notes": ["The formation energy is relative to hcp Sc (ferromagnetic in r²SCAN, unlike the real metal; the moments lower that metal by about 40 meV per Sc atom), ω-Zr (lower in r²SCAN than its usual form), ferromagnetic fcc Ni and fcc Ir.", "Only some starts reach its moments, and DFT often gives such a metal moments that the real one lacks, so this one's may not be real."]}, "run_times": {"relaxation_and_ground_state": ["The learned potential PET-OMat, first guess at the structure, which DFT may not use (4 atoms): 8 s on 4 vCPUs (Intel Xeon).", "r²SCAN single point, 15 runs: from 6 s (4 atoms, 8×8×8 k-mesh, light settings) to 21 s (8 atoms, 256 k-points, spin-polarised, light settings) on 4 vCPUs (AMD EPYC), summing to 2.2 min.", "r²SCAN single point (8 atoms, 1,728 k-points, spin-polarised): 22 s on 16 vCPUs (AMD EPYC).", "r²SCAN relaxation, 6 runs (4 atoms): from 10 s (8×8×8 k-mesh, spin-polarised, 4 steps) to 18 s (15×15×15 k-mesh, 4 steps) on 4 vCPUs (AMD EPYC), summing to 79 s.", "r²SCAN single point with band energies (8 atoms, 1,728 k-points, bands at 180 k-points, spin-polarised): 44 s on 16 vCPUs (AMD EPYC).", "r²SCAN single point with density of states (8 atoms, 196 k-points, 1,568-point k-mesh for the density of states, spin-polarised): 17 s on 16 vCPUs (AMD EPYC).", "r²SCAN+SOC single point with density of states (8 atoms, 196 k-points, 1,568-point k-mesh for the density of states): 72 s on 16 vCPUs (AMD EPYC).", "Together these used 56 vCPU-minutes."]}}